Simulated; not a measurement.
{"formula": "TlI", "space_group": "Pm-3m", "property": "relaxed structure and ground state", "method": {"name": "PBE+D3", "program": "dft", "in_general": "The crystal is relaxed with density functional theory in a plane-wave PAW code, using PBE+D3, with spin. That is PBE, a GGA functional, with the D3(BJ) correction for dispersion forces. DFT starts from a learned potential's guess (PET-MAD or PET-OMat) where that lies near the starting structure, and from the starting structure too where the guess goes far. A few collinear magnetic orders are tried wherever a moment survives, and the relaxation keeps the starting symmetry unless such an order lowers it. All this is at 0 K, for perfectly ordered crystals, without zero-point energy, spin–orbit coupling or a Hubbard U.", "caveats": ["Spin–orbit coupling, which is left out, may narrow this gap. In our tests on 202 insulators with thallium, pooled over methods from PBE and r²SCAN to hybrids and G₀W₀, it took 0.15 eV off the gap in the median, and up to 1.0."]}, "structure": {"cell": {"a": 4.192}, "sites": [["Tl", "1a", 0, 0, 0], ["I", "1b", 0.5, 0.5, 0.5]], "relaxed_in": "PBE+D3", "starting_structure": "a calculated one from the Materials Project", "before_relaxation": {"space_group": "Pm-3m", "cell": {"a": 4.238}, "sites": [["Tl", "1a", 0, 0, 0], ["I", "1b", 0.5, 0.5, 0.5]]}}, "values": {"volume_Å3_per_atom": 36.83, "density_g_per_cm3": 7.47, "formation_energy_eV_per_atom": -0.625, "band_gap_eV": 1.6, "least_direct_gap_eV": 1.96, "magnetic_order": "none"}, "notes_on_the_results": {"notes": ["Relaxed TlI: space group Pm-3m, 2 atoms in the primitive cell, 36.83 Å³ per atom, 7.47 g/cm³", "Neighbours: Tl has 8 I at 3.63 Å [TlI₈ cube]. I has 8 Tl at 3.63 Å.", "Formation energy: −0.625 eV per atom, from hcp Tl (space group P6_3/mmc) and solid I₂ (space group Cmce).", "Magnetism: no moments survive from a start with parallel spins.", "Band gap (PBE+D3): 1.60 eV, indirect, from a point near k = (0.17, 0.17, 0.17) to R. The least direct gap is 1.96 eV, at X. Spin–orbit coupling, which is left out, may narrow this gap. In our tests on 202 insulators with thallium, pooled over methods from PBE and r²SCAN to hybrids and G₀W₀, it took 0.15 eV off the gap in the median, and up to 1.0. Here k is in the reciprocal axes of the conventional cell."]}, "run_times": {"this_calculation": ["PBE+D3 single point (2 atoms, 108 k-points, spin-polarised): 1 s on 4 vCPUs (AMD EPYC).", "PBE+D3 relaxation, 2 runs (2 atoms): 3 s (500 k-points, 4 steps) and 5 s (108 k-points, 8 steps) on 4 vCPUs (AMD EPYC).", "PBE+D3 single point with band energies, 3 runs (2 atoms, 128 k-points): from 1 s (bands at 50 k-points) to 2 s (bands at 18 k-points) on 4 vCPUs (AMD EPYC), summing to 4 s.", "s-dftd3, D3 dispersion energies at several volumes (2 atoms): 1 s on 4 vCPUs (Intel Xeon).", "Together these used 56 vCPU-seconds."]}}